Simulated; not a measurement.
{"property": "formation energy and charge levels of a defect in a 2D semiconductor or insulator", "host": "monolayer MoSSe (Janus 2H)", "formula": "MoSSe", "defect": "a vacancy on a site of S", "symbol": "v_S", "series": ["Atoms on a site of S, in monolayer MoSSe, with what is put in changing", "Monolayers with a vacancy on the site of an anion, with the host changing"], "method": "Plane-wave PAW DFT in our DFT code, on a free-standing monolayer that repeats only in its plane, with no symmetry and no vibrations. r²SCAN+rVV10 made 60 rough relaxations in a cell of 48 sites at one k-point, from different sites, remade bonds, random moves and net spins, and from the lowest neutral shapes among 120 relaxations in the learned potential PET-MAD and in another. r²SCAN+rVV10 relaxed the lowest few at each charge in the main cell of 108 sites at Γ, and HSE06, which has no dispersion here, relaxed the lowest few of those, and each charge's shape at the next. r²SCAN+rVV10 also tried HSE06's lowest. rev-vdW-DF2 relaxed only r²SCAN+rVV10's lowest, or failing that HSE06's. Each of these three functionals has its own lattice, which is held. Forces were brought under 0.025 eV/Å. The charges from −2 to +2 were tried. The screened hybrid is a single point on HSE06's structure. It is r²SCAN with a share of exact exchange that follows the sheet's calculated screening, from 6% at short range to 100% at long range. Spin–orbit coupling is only in the values that name it, which are single points with any moment along the normal. Each listed charge's lowest state in the main cell was tested by our DFT code's search for lower electronic states. A charged cell is corrected to a lone defect by our own form of the dielectric-slab correction (after Komsa and others, Phys. Rev. X 4, 031044), with r²SCAN+rVV10's static polarisabilities and the far atoms' potentials.", "lab_check_and_known_error": "This kind missed its lab check for levels, sites and ionisation energies, and passed it for the type of doping. The levels were measured by tunnelling in Mo and W dichalcogenides on substrates, while these sheets are free, and are themselves uncertain by 0.1 to 0.35 eV. With spin–orbit shifts added, HSE06's one-electron levels missed 21 measured depths by 0.30 eV on average (14% of the gap, against a mark of 10%), mostly by being shallower, and ordered 87% of clearly different pairs rightly. Its charge transition levels missed 12 by 0.29 eV (15%), the screened hybrid's by 0.27 (14%), and both ordered only 55% rightly. HSE06 had the measured type of doping in 24 of 26 cases, and the site, shape or spin in 10 of 14, some of them measured on thicker crystals, and two hosts' ionisation energies missed by 3% on average. Before doubtful measurements were set aside those were 25 of 29, 10 of 15 and, for three hosts, 6%. No formation energy was checked against a measurement. In r²SCAN+rVV10, and mostly in Mo and W dichalcogenides, a cell about twice as large moved formation energies and levels by 0.02 eV on average (under 1% of the mean energy or gap), though a shallow carrier's can move by 0.2. In that functional VASP repeated 49 formation energies to 0.02 eV on average (0.7% of their mean size), and 99 levels to under 0.01 eV (0.3% of the gap). In 59 cases from across this kind, a search with three times the starts found an HSE06 state that was over 0.1 eV lower (4% of a typical gap) at 10 of 195 charges, by up to 0.85 eV, though at none in a Mo or W dichalcogenide.", "definitions": "A defect counts as named while its guests stay near their sites and no other atom leaves its own by most of a bond. Other defects of the same atoms, such as swaps, weren't searched in full. Charge transition levels are thermodynamic, between the lowest shapes and spins found at each charge, and include the weakly screened energy of charging a sheet in vacuum. Of the band gaps, only the screened hybrid's and G₀W₀'s have that energy too, so a level just beyond another method's edge (a negative depth) can be inside a free sheet's gap. The screened hybrid's depths can be a few tenths of an eV too large, as its gap is mostly wider than G₀W₀'s and lacks spin–orbit coupling. A substrate or a dielectric would narrow the gap, and make donors and acceptors shallower. A carrier spreads over the cell if its mean weight on the outer half of the atoms is over 60% of that on all. A charge that is only such a carrier isn't counted, and a method that doesn't hold a charge has no value for its levels. A defect that is positive at mid-gap acts as a donor, and one that is negative as an acceptor, while a neutral one may still be a deep trap. There two charges are given where a level lies within 0.1 eV, and a neutral defect's spread carrier counts as given up. The screening length is 2π times the in-plane polarisability. One-electron levels are Kohn–Sham eigenvalues above that method's valence band, aligned by the far atoms with no charge correction. They're among the ten bands on either side of the last filled one, less those that spread over the cell. Without spin or spin–orbit coupling each holds two electrons. HSE06's solid reservoirs have r²SCAN+rVV10's cells, which are scaled to its own minimum unless they hold layers, chains or molecules. In a limit that is rich in one of the host's elements, the monolayer sets the other's, and no further compound is considered. A method in which the monolayer is unstable against its elements has no such limits. Heights count from the bent sheet, and nearest atoms are in Å from the defect's middle, with z along the normal. Moments are Hirshfeld's. A small v is a vacancy.", "notes": ["v_S(-1) has opposed moments in HSE06, which favours them, so it may be a broken-symmetry stand-in for the true spin state. Its largest moment is 0.7 μB there, and 0.6 in r²SCAN+rVV10.", "In HSE06 the level to the charge +2 lies well inside the valence band, and isn't listed.", "In r²SCAN+rVV10 the level to the charge -2 lies well inside the conduction band, and isn't listed.", "In HSE06 the charge +1 is stable over less than 0.15 eV, which is within the method's error."], "host_values": {"vacuum": "Energies count from the mean of the two faces' vacuum levels. In HSE06 that of the S face, at positive z, lies 0.78 eV above the Se face's.", "lattice_constants_Å": {"HSE06": [3.215], "r²SCAN+rVV10": [3.237], "rev-vdW-DF2": [3.236]}, "bonds_in_HSE06_Å": {"Mo–S": [2.4], "Mo–Se": [2.5]}, "band_gap_eV": {"HSE06": 2.1, "screened hybrid": 2.59, "r²SCAN+rVV10": 1.67, "rev-vdW-DF2": 1.61, "r²SCAN+rVV10 with spin–orbit coupling": 1.6, "G₀W₀ from r²SCAN, on HSE06's structure": 2.33}, "valence_band_from_the_vacuum_eV": {"HSE06": -6.07, "screened hybrid": -6.33, "r²SCAN+rVV10": -5.88, "rev-vdW-DF2": -5.86, "r²SCAN+rVV10 with spin–orbit coupling": -5.82}, "static_screening_length_in_r²SCAN+rVV10_Å": 46.3, "formation_energy_eV_per_formula_unit": {"HSE06": -2.58, "r²SCAN+rVV10": -2.38, "rev-vdW-DF2": -2.23}}, "formation_energy_when_neutral_eV": {"from α-S": {"HSE06": 3.15, "r²SCAN+rVV10": 3.19, "rev-vdW-DF2": 3.05}}, "charge_with_the_Fermi_level_at_mid_gap": {"HSE06": "0", "screened hybrid": "0", "r²SCAN+rVV10": "0", "rev-vdW-DF2": "0"}, "charges_stable_within_the_gap": {"HSE06": [1, 0, -1], "screened hybrid": [1, 0, -1]}, "charge_transition_levels": [{"transition": "(+1/0)", "from_the_vacuum_eV": {"HSE06": -6.04, "screened hybrid": -6.05, "r²SCAN+rVV10": -6.01, "rev-vdW-DF2": -6.06, "r²SCAN+rVV10 with spin–orbit coupling": -6.0}, "above_the_valence_band_eV": {"HSE06": 0.03, "screened hybrid": 0.28, "r²SCAN+rVV10": -0.13, "rev-vdW-DF2": -0.2, "r²SCAN+rVV10 with spin–orbit coupling": -0.19}, "below_the_conduction_band_eV": {"HSE06": 2.08, "screened hybrid": 2.31, "r²SCAN+rVV10": 1.8, "rev-vdW-DF2": 1.81, "r²SCAN+rVV10 with spin–orbit coupling": 1.79}}, {"transition": "(0/-1)", "from_the_vacuum_eV": {"HSE06": -4.41, "screened hybrid": -4.37, "r²SCAN+rVV10": -4.37, "rev-vdW-DF2": -4.31, "r²SCAN+rVV10 with spin–orbit coupling": -4.36}, "above_the_valence_band_eV": {"HSE06": 1.66, "screened hybrid": 1.97, "r²SCAN+rVV10": 1.51, "rev-vdW-DF2": 1.55, "r²SCAN+rVV10 with spin–orbit coupling": 1.45}, "below_the_conduction_band_eV": {"HSE06": 0.45, "screened hybrid": 0.62, "r²SCAN+rVV10": 0.16, "rev-vdW-DF2": 0.06, "r²SCAN+rVV10 with spin–orbit coupling": 0.15}}], "agreement_of_the_methods": "HSE06, r²SCAN+rVV10 and rev-vdW-DF2 agree on the sign of the formation energy from the elements, and span 0.14 eV, or 4% of the largest. HSE06, screened hybrid, r²SCAN+rVV10 and rev-vdW-DF2 agree on its charge at mid-gap. From the vacuum, the 4 functionals' (+1/0) levels span 0.05 eV, or 2% of HSE06's gap. From the vacuum, the 4 functionals' (0/-1) levels span 0.10 eV, or 5% of HSE06's gap.", "states": [{"charge": 1, "method": "HSE06", "net_spin_μB": 1, "structure": "A site of S is empty, and around it Mo–Mo is 3.23 Å, against 3.21 Å in the perfect sheet.", "largest_moments_μB": ["Mo 0.21", "Mo 0.21", "Mo 0.21", "Mo 0.05", "Mo 0.05", "Mo 0.05", "Mo 0.05"], "one_electron_levels_in_the_gap_eV": {"HSE06": ["1.39 (×2): up, empty, 71% on Mo, 15% on S, 15% on Se", "0.61: down, empty, 69% on Mo, 22% on S, 9% on Se", "1.75 (×2): down, empty, 71% on Mo, 15% on Se, 14% on S"], "r²SCAN+rVV10 with spin–orbit coupling": ["0.19: empty", "0.97: empty", "1.00: empty", "1.17: empty", "1.21: empty"]}, "charge_correction_eV": 0.74, "nearest_atoms": ["Mo 0.00 -1.86 0.04", "Mo -1.61 0.93 0.04", "Mo 1.61 0.93 0.04", "S 3.17 0.00 1.57", "S -3.17 0.00 1.57", "S -1.58 -2.74 1.57", "S -1.59 2.74 1.57", "S 1.58 -2.74 1.57", "S 1.59 2.74 1.57", "Se 0.00 0.00 -1.59"]}, {"charge": 0, "method": "HSE06", "net_spin_μB": 0, "structure": "A site of S is empty, and around it Mo–Mo is 3.12 Å, against 3.21 Å in the perfect sheet.", "one_electron_levels_in_the_gap_eV": {"HSE06": ["0.16: filled, 65% on Mo, 27% on S, 8% on Se", "1.79 (×2): empty, 71% on Mo, 15% on Se, 14% on S"], "r²SCAN+rVV10 with spin–orbit coupling": ["0.10 (×2): filled", "1.24 (×2): empty", "1.28 (×2): empty"]}, "nearest_atoms": ["Mo -1.56 0.90 -0.02", "Mo 1.56 0.90 -0.02", "Mo 0.00 -1.80 -0.02", "S -1.56 2.71 1.54", "S 1.56 -2.70 1.54", "S 3.12 0.00 1.54", "S 1.56 2.71 1.54", "S -1.56 -2.70 1.54", "S -3.12 0.00 1.54", "Se 0.00 0.00 -1.71"]}, {"charge": -1, "method": "HSE06", "net_spin_μB": 1, "structure": "A site of S is empty, and around it Mo–Mo is 3.15 (×2) and 3.26 Å, against 3.21 Å in the perfect sheet.", "largest_moments_μB": ["Mo 0.69", "Mo 0.69", "Mo -0.40", "Mo -0.10"], "one_electron_levels_in_the_gap_eV": {"HSE06": ["0.16: up, filled, 66% on Mo, 23% on S, 11% on Se", "0.89: up, filled, 70% on Mo, 15% on S, 15% on Se", "0.41: down, filled, 69% on Mo, 22% on S, 10% on Se", "2.07: down, empty, 76% on Mo, 12% on S, 12% on Se"], "r²SCAN+rVV10 with spin–orbit coupling": ["0.17: filled", "0.36: filled", "0.99: filled", "1.56 (×2): empty"]}, "charge_correction_eV": 0.74, "nearest_atoms": ["Mo 0.00 -1.80 -0.02", "Mo -1.63 0.89 -0.06", "Mo 1.63 0.89 -0.06", "S 1.57 -2.70 1.54", "S -1.57 -2.70 1.54", "S -1.58 2.70 1.52", "S 1.58 2.70 1.52", "S -3.15 -0.01 1.54", "S 3.15 -0.01 1.54", "Se 0.00 0.02 -1.71"]}], "run_times": ["r²SCAN+rVV10 single point in our DFT code (48 atoms): 18 s on 4 vCPUs (AMD EPYC).", "r²SCAN+rVV10 rough relaxations of the search, up to eight in turn, in our DFT code, 17 runs (47 atoms): 41 to 1,643 s each on 4 vCPUs (AMD EPYC, Intel Xeon).", "relaxations with a learned potential, and not DFT (47 atoms): 9 s on one shared H100.", "relaxations with the learned potential PET-MAD, and not DFT (47 atoms): 101 s on 16 vCPUs (AMD EPYC).", "r²SCAN+rVV10 single point in our DFT code, 5 runs (107 to 108 atoms): 30 to 134 s each on 16 vCPUs (AMD EPYC, Intel Xeon).", "r²SCAN+rVV10 relaxation in our DFT code, 10 runs (107 atoms): 37 to 220 s each on 16 vCPUs (AMD EPYC, Intel Xeon).", "HSE06 single point in our DFT code (108 atoms): 18 s on one H200.", "HSE06 relaxation in our DFT code, 3 runs (107 atoms): 14 to 18 s each on one H200.", "HSE06 relaxation in our DFT code (107 atoms): 127 s on 16 vCPUs (AMD EPYC).", "HSE06 search for a lower electronic state in our DFT code (107 atoms): 4,706 s on 32 vCPUs (Intel Xeon).", "screened hybrid single point in our DFT code (108 atoms): 24 s on one H200.", "screened hybrid single point with a search for a lower electronic state in our DFT code (107 atoms): 40 s on one H100.", "rev-vdW-DF2 single point in our DFT code (108 atoms): 30 s on 16 vCPUs (AMD EPYC).", "rev-vdW-DF2 relaxation with a search for a lower electronic state in our DFT code, 4 runs (107 atoms): 46 to 262 s each on 16 vCPUs (AMD EPYC, Intel Xeon).", "HSE06 search for a lower electronic state in our DFT code, 3 runs (107 atoms): 34 to 44 s each on one H200.", "r²SCAN+rVV10 search for a lower electronic state in our DFT code, 3 runs (107 atoms): 191 to 433 s each on 16 vCPUs (AMD EPYC, Intel Xeon).", "screened hybrid single point with a search for a lower electronic state in our DFT code, 3 runs (107 atoms): 33 to 89 s each on one H200.", "r²SCAN+rVV10 spin–orbit single point in our DFT code (108 atoms): 14 s on one H200.", "r²SCAN+rVV10 spin–orbit single point with a search for a lower electronic state in our DFT code, 3 runs (107 atoms): 16 to 35 s each on one H200."]}